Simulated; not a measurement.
{"formula": "YAg3P2S8", "space_group": "C2/c", "property": "large polarons", "method": {"name": "r²SCAN, by Fröhlich's model and Feynman's solution of it, from the band masses, the Born charges and the vibrations at Γ", "program": "dft", "known_error": "In our tests on six simple semiconductors and halides, the electrons' coupling lay within 20% of the value that follows from measurements in five (listed by Devreese, arXiv:cond-mat/0004497) and was half of it in CuCl (whose measured phonon we took from memory), and holes, edges of d or f bands and compounds of Pb, Bi or Po weren't tested."}, "notes": ["Masses are in electron masses, at the polar phonons' energy from each band edge, and α is the Fröhlich coupling. The model leaves out short-range forces, which can trap a carrier whatever its α.", "Here k is in the reciprocal vectors of the cell that is given.", "The remaining notes are on the crystal's structure and ground state.", "r²SCAN puts Cu's and Ag's filled d levels too high, so such a compound's gap is typically 0.6 to 1.1 eV too narrow, and can close."], "structure": {"cell": {"a": 17.012, "b": 9.281, "c": 9.454, "beta": 123.32}, "sites": [["Ag", "4e", 0, 0.0681, 0.25], ["Ag", "8f", 0.151, 0.1138, 0.7749], ["Y", "4e", 0, 0.4672, 0.25], ["P", "8f", 0.098, 0.2575, 0.0679], ["S", "8f", 0.0419, 0.3224, 0.5803], ["S", "8f", 0.1251, 0.0527, 0.0235], ["S", "8f", 0.1346, 0.2636, 0.3123], ["S", "8f", 0.1684, 0.4057, 0.0195]], "relaxed_in": "r²SCAN", "starting_structure": "a calculated one from the Materials Project"}, "values": {"electron_frohlich_coupling": 1.81, "electron_polaron_binding_meV": 40, "electron_polaron_mass_m_e": 1.1, "hole_frohlich_coupling": 3.48, "hole_polaron_binding_meV": 81, "hole_polaron_mass_m_e": null, "mean_longitudinal_polar_phonon_meV": 22}, "ground_state": {"method": "r²SCAN", "program": "dft", "energy_above_hull_meV_per_atom": 0, "magnetic_order": "none"}, "notes_on_the_results": {"notes": ["ε∞ is 5.65 and ε₀ is 10.0, and 1/ε∞ − 1/ε₀, as a mean over directions, is 0.0755. The longitudinal polar modes that screen most lie between 8 and 71 meV. One mean stands for them only roughly.", "Electrons, at a point near k = (0.7, 0, −0.44): the conductivity mass is 0.79, and α uses ⟨√m⟩² = 0.81. Summed over the polar modes, α is 1.81, and with a mean phonon of 22 meV the length √(ħ/2mω) is 14.8 Å. The polaron is bound by 40.1 meV, and its mass is 1.1. Another valley at a point near k = (1, 0.25, 0), 0.11 eV further from the gap, is left out.", "Holes, at the zone-boundary point k = (0.5, 0.5, −0.5): the conductivity mass is 2.5, and α uses ⟨√m⟩² = 3.0. Summed over the polar modes, α is 3.48, and with a mean phonon of 22 meV the length √(ħ/2mω) is 7.6 Å. The polaron is bound by 80.5 meV, and its mass is 7.7. With the band's anisotropy, the coupling adds to the polaron's mass, to first order, as α = 4.74 would in a round band. By direction and band, the masses run from about 1.1 to 26 or more, so one mass stands for them only roughly. The band is no ellipsoid, and by a rough estimate its warping could change the polaron's mass by over a fifth. So the polaron's mass counts as no value.", "Each band within 0.12 eV of an edge is calculated out to 0.4 Å⁻¹ from it, and interpolated smoothly between the calculated directions. The conductivity mass is from the carriers' mean squared speed in those bands, by Boltzmann's weights. Their kT is set to two fifths of the phonons' energy, so that a parabolic band's current would be carried at that energy.", "For the coupling and the range of masses, a band is taken as a parabola in each direction, which understates α and the polaron's mass where it flattens further out. Where it doesn't reach the phonons' energy, the parabola is fitted where it comes nearest to that, and is rough. In the coupling, a split-off band counts by its Boltzmann factor at 300 K, or is left out if it's over 0.04 eV away and flat in some direction. A polaron's mass is the conductivity mass times the factor that Feynman's whole solution gives for the ellipsoid that best fits its band."]}, "run_times": {"this_property": ["r²SCAN DFPT Γ-point phonons, permittivity and Born charges with their ground state (28 atoms, 3×3×3 k-mesh, further k-points of its own for the field's response): 2.5 min on 16 vCPUs (AMD EPYC).", "r²SCAN single point with band energies, 5 runs (28 atoms, 16 k-points): from 7 s (bands at 8 k-points) to 64 s (bands at 196 k-points) on 16 vCPUs, summing to 2.6 min.", "r²SCAN single point with band energies (28 atoms, 16 k-points, bands at 190 k-points): 39 s on 16 vCPUs (Intel Xeon).", "Together these used 93 vCPU-minutes."]}}